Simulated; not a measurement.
{"material": "amorphous HfSiO₄", "defect": "Zr in place of Hf", "method": "These results are calculated by density functional theory, in the hybrid HSE06 unless a key names another functional. The film is modelled by 6 periodic cells, with no surface, which were chosen from 8 for a low energy, a wide gap and few dangling bonds. First the learned potential PET-MAD-S 1.6 quenched them from the melt at about 70 K/ps, with springs to keep hot anions from pairing. r²SCAN then aged each by keeping whichever of over 100 local disturbances lowered it, and r²SCAN+rVV10 relaxed it to zero stress. Plain r²SCAN then relaxed its atoms once more. Each site is a random Hf atom of a cell. The film only relaxes about the defect, and isn't melted or annealed with it, so an impurity that was there during growth may be bonded otherwise. Our plane-wave PAW DFT code relaxed each charge at fixed volume and spin, first in r²SCAN (500 eV) from distorted starts and from the neighbouring charges' structures, and then in HSE06 (450 eV) from the best of those, at Γ. Spin–orbit coupling and zero-point motion are left out. Charged cells have Kumagai and Oba's correction, and vertical levels that of Gake et al., both in our own code, with the film's dielectric constants from perturbation theory in r²SCAN, at Γ in one to three of its cells.", "known_error": "In our tests, mostly on vacancies, H and main-group guests in oxides and nitrides, a site's thermodynamic level in HSE06 moved by 0.05 eV in VASP at the same structures (root mean square), by 0.2 in a cell four times as large, and by 0.2 with 60% more starts, which moved a mean of six sites by 0.1. Most hardly moved, and a few by 1 eV or more. Those starts moved HSE06's vertical levels by 0.4 eV, and formation energies in both HSE06 and r²SCAN by 0.2, apart from two sites in Si₃N₄. Where we compared them, HSE06's gaps of such cells lay from about 1.5 eV under measured ones (SiO₂ and AlN) to about 1 over (Nb₂O₅), so whether a level near an edge is in a real film's gap isn't settled.", "check_against_measurements": "In HSE06, eleven vertical levels in amorphous oxides were 0.9 eV from measured absorption, photoemission and detrapping energies (root mean square), which misses our bar of 0.6, though an absorption also has the attraction that these leave out. The error in a change was 1.2 eV, against 2.1 for predicting none. HSE06's thermodynamic levels in two silicate glasses failed against redox potentials in melts: under 80% of pairs were in order, and changes were worse than predicting none. A melt compensates each charge and these cells don't, and the errors follow the defect's charge, by about 1 eV for each unit.", "definitions": "A level is the Fermi level at which two relaxed charges are equal in energy, whatever barrier lies between them. A vertical level keeps the atoms of its first charge, and has no attraction between electron and hole. Each method's edges are its own highest filled and lowest empty levels of the same cell with nothing added. They can be tail states, and they and the film's own traps can lie on the miscoordinated atoms that a fast quench leaves. U is the level at which a charge gains an electron less that at which it loses one. It is given only at sites where every carrier is on or beside the defect, and the spin on the Zr changes in both steps with no bond between anions made or broken, so its mean needn't be the difference of the mean levels. A carrier counts as spread if under about half of it lies in a sphere of 15 atoms' volume. So small a cell can't hold a shallow, hydrogen-like state. A state with no unpaired electron is spin-restricted. Each method has its own state of each charge, which is the lowest that it found, except that one with a spread carrier has to be 0.7 eV lower to count, and one with a carrier trapped elsewhere 0.5 eV. Charges that weren't tried can be lower, as the film itself can trap further carriers. A bond is any contact within 0.45 Å of the covalent radii's sum that no third atom bridges at over 80°. Formation energies have the Fermi level at the method's own valence edge, and exchange atoms with ω-Zr and hcp Hf. They leave out what the glass itself gained, where undoing the defect shows a gain. If the Zr held all the change, its formal valence would be the charge plus 4. An atom's spin or share is that in its Voronoi cell.", "charges_tried": ["+1", "0", "−1"], "site": "3 of 6", "place_angstrom": [5.84, 5.38, 6.86], "bonds_of_the_Hf_that_was_there_in_r2scan": "O at 1.98, O at 1.99, O at 2.07, O at 2.10, O at 2.17, O at 2.18 Å", "the_host_cells_atoms_by_number_of_bonds_in_r2scan": {"Hf": {"5": 3, "6": 9, "7": 6}, "O": {"2": 35, "3": 35, "4": 2}, "Si": {"4": 18}}, "structure_before_relaxing_made_from_the_r2scan_host": {"lattice_angstrom": [[11.518, -0.113, 0.34], [-0.113, 11.461, 0.199], [0.34, 0.199, 11.289]], "positions_angstrom": {"Hf1": [7.66, 9.2, 2.18], "Hf2": [6.88, 6.23, 3.73], "Hf3": [9.66, 10.24, 7.6], "Hf4": [7.88, 3.55, 4.8], "Hf5": [10.28, 5.76, 9.98], "Hf6": [1.87, 8.16, 2.47], "Hf7": [10.61, 1.58, 5.61], "Hf8": [9.3, 8.92, 10.45], "Hf9": [7.27, 6.75, 11.38], "Hf10": [7.3, 0.22, 5.04], "Hf11": [2.53, 3.62, 5.85], "Hf12": [1.2, 1.51, 1.29], "Hf13": [2.42, 6.29, 8.42], "Hf14": [11.29, 7.45, 7.28], "Hf15": [1.48, 0.86, 7.5], "Hf16": [9.59, 0.59, 2.69], "Hf17": [4.98, 1.98, 6.75], "O18": [6.54, 9.59, 6.0], "O19": [5.34, 0.03, 6.17], "O20": [5.98, 5.49, 8.83], "O21": [7.21, 1.67, 10.68], "O22": [5.86, 9.75, 2.57], "O23": [10.62, 7.07, 11.47], "O24": [10.53, 7.1, 2.91], "O25": [0.44, 6.56, 8.76], "O26": [6.72, 6.99, 5.91], "O27": [11.37, 9.42, 6.47], "O28": [9.76, 3.47, 5.84], "O29": [6.53, 2.09, 5.36], "O30": [7.47, 4.14, 2.76], "O31": [2.27, 10.68, 8.38], "O32": [4.5, 3.94, 6.6], "O33": [4.78, 9.69, 8.24], "O34": [9.92, 5.5, 7.9], "O35": [4.1, 11.14, 3.84], "O36": [10.92, 6.75, 5.5], "O37": [9.6, 9.0, 1.24], "O38": [0.94, 3.48, 1.36], "O39": [8.79, 10.44, 9.35], "O40": [4.07, 6.64, 6.83], "O41": [8.59, 7.06, 9.86], "O42": [3.47, 5.2, 9.66], "O43": [3.64, 10.18, 10.57], "O44": [4.86, 0.98, 9.79], "O45": [3.94, 9.11, 5.83], "O46": [4.98, 6.28, 3.23], "O47": [0.95, 9.36, 3.75], "O48": [2.9, 8.11, 9.14], "O49": [2.88, 7.24, 4.4], "O50": [5.47, 6.03, 11.29], "O51": [6.28, 4.71, 4.91], "O52": [9.72, 2.86, 8.24], "O53": [4.51, 0.02, 1.01], "O54": [0.67, 8.42, 0.95], "O55": [7.76, 8.18, 4.07], "O56": [0.88, 2.35, 5.79], "O57": [3.36, 9.27, 2.07], "O58": [7.47, 6.99, 1.95], "O59": [11.11, 0.34, 1.5], "O60": [1.78, 7.71, 6.72], "O61": [3.01, 4.6, 4.2], "O62": [3.63, 1.87, 4.95], "O63": [3.06, 2.02, 7.4], "O64": [8.87, 5.54, 4.36], "O65": [5.37, 3.51, 10.48], "O66": [1.83, 4.95, 7.04], "O67": [8.08, 4.77, 0.2], "O68": [8.18, 10.69, 3.71], "O69": [2.5, 6.3, 2.16], "O70": [0.56, 1.94, 8.87], "O71": [9.82, 1.42, 10.4], "O72": [8.67, 0.18, 6.36], "O73": [10.49, 8.63, 8.75], "O74": [10.81, 3.91, 10.33], "O75": [2.63, 1.03, 11.13], "O76": [8.84, 8.62, 6.59], "O77": [10.95, 2.26, 3.45], "O78": [10.83, 11.32, 4.65], "O79": [7.52, 8.84, 11.43], "O80": [8.19, 11.25, 1.25], "O81": [11.07, 0.33, 7.19], "O82": [8.67, 1.66, 4.22], "O83": [1.79, 11.28, 5.4], "O84": [9.98, 4.26, 1.9], "O85": [8.54, 2.22, 1.32], "O86": [6.26, 2.34, 8.23], "O87": [11.47, 4.84, 3.86], "O88": [7.74, 4.32, 6.9], "O89": [2.12, 1.01, 2.9], "Si90": [3.19, 7.68, 5.93], "Si91": [7.57, 8.34, 5.68], "Si92": [10.4, 6.05, 4.17], "Si93": [11.27, 3.71, 2.73], "Si94": [9.3, 4.13, 7.3], "Si95": [10.69, 7.78, 1.45], "Si96": [8.47, 3.89, 1.51], "Si97": [5.95, 2.17, 9.79], "Si98": [3.33, 9.64, 9.08], "Si99": [4.42, 10.41, 2.42], "Si100": [5.05, 9.92, 6.68], "Si101": [5.02, 5.05, 10.07], "Si102": [3.41, 5.94, 3.43], "Si103": [0.46, 10.37, 4.87], "Si104": [4.0, 0.22, 10.91], "Si105": [8.57, 1.3, 11.39], "Si106": [2.99, 0.63, 4.18], "Si107": [10.66, 2.5, 9.55], "Zr108": [5.84, 5.38, 6.86]}}, "gap_in_hse06_ev": 6.04, "gap_in_r2scan_ev": 4.88, "levels": [{"charges": "+1/0", "above_valence_edge_in_hse06_ev": 0.4, "below_conduction_edge_in_hse06_ev": 5.64, "above_valence_edge_in_r2scan_ev": 0.02, "notes_on_hse06": ["Here the spin changes on the atoms beside the Zr, and hardly on the Zr itself."]}, {"charges": "0/−1", "above_valence_edge_in_hse06_ev": 5.79, "below_conduction_edge_in_hse06_ev": 0.25, "above_valence_edge_in_r2scan_ev": 4.4}], "vertical_levels": [{"from_charge": "+1", "to_charge": "0", "above_valence_edge_in_hse06_ev": 1.96, "below_conduction_edge_in_hse06_ev": 4.08}, {"from_charge": "−1", "to_charge": "0", "above_valence_edge_in_hse06_ev": 4.38, "below_conduction_edge_in_hse06_ev": 1.66}], "states_in_hse06": [{"charge": "+1", "unpaired_electrons": 1, "carriers": "on or beside the defect", "lowest_of_the_charges_tried_at_fermi_levels": "below 0.40 eV", "formation_energy_in_r2scan_ev": 0.2, "correction_included_in_hse06_ev": 0.1, "bonds_of_the_added_Zr": "O at 1.95, O at 2.02, O at 2.09, O at 2.10, O at 2.16, O at 2.17 Å", "atoms_with_most_spin": [{"atom": "O32", "spin": 0.67, "from_the_added_atom_angstrom": 2.1, "bonds": "Zr at 2.10, Hf at 2.13, Hf at 2.23 Å"}, {"atom": "O51", "spin": 0.23, "from_the_added_atom_angstrom": 2.1, "bonds": "Hf at 2.04, Zr at 2.09, Hf at 2.11 Å"}], "other_minima": [{"uncorrected_energy_over_this_in_hse06_ev": -0.38, "unpaired_electrons": 1, "carriers": "some trapped elsewhere in the film"}, {"uncorrected_energy_over_this_in_hse06_ev": 0.46, "unpaired_electrons": 1}], "unpaired_electrons_tried_in_either_method": [1], "starts": {"HSE06": 3, "r²SCAN": 9}, "largest_force_ev_per_angstrom": 0.022, "relaxed_positions_of_atoms_that_moved_over_0.15_angstrom": {"O32": [4.57, 3.98, 6.39], "O63": [3.08, 2.21, 7.39], "O66": [1.99, 4.95, 7.01], "O86": [6.15, 2.47, 8.23], "Zr108": [5.94, 5.47, 6.95]}}, {"charge": "0", "unpaired_electrons": 0, "lowest_of_the_charges_tried_at_fermi_levels": "above 0.40 eV and below 5.79 eV", "formation_energy_in_r2scan_ev": 0.21, "bonds_of_the_added_Zr": "O at 1.98, O at 1.99, O at 2.08, O at 2.10, O at 2.19, O at 2.19 Å", "unpaired_electrons_tried_in_either_method": [0], "starts": {"HSE06": 2, "r²SCAN": 8}, "largest_force_ev_per_angstrom": 0.013}, {"charge": "−1", "unpaired_electrons": 1, "carriers": "on or beside the defect", "lowest_of_the_charges_tried_at_fermi_levels": "above 5.79 eV", "formation_energy_in_r2scan_ev": 4.62, "correction_included_in_hse06_ev": 0.23, "bonds_of_the_added_Zr": "O at 2.02, O at 2.03, O at 2.14, O at 2.16, O at 2.26, O at 2.31 Å", "atoms_with_most_spin": [{"atom": "Zr108", "spin": 0.46}, {"atom": "Hf17", "spin": 0.2, "from_the_added_atom_angstrom": 3.2, "bonds": "O at 2.00, O at 2.02, O at 2.08, O at 2.10, O at 2.17, O at 2.24 Å"}], "other_minima": [{"uncorrected_energy_over_this_in_hse06_ev": -0.49, "unpaired_electrons": 1, "carriers": "some trapped elsewhere in the film"}], "unpaired_electrons_tried_in_either_method": [1], "starts": {"HSE06": 3, "r²SCAN": 8}, "largest_force_ev_per_angstrom": 0.017, "relaxed_positions_of_atoms_that_moved_over_0.15_angstrom": {"Hf7": [10.52, 1.51, 5.85], "Hf17": [5.04, 2.2, 6.61], "O28": [9.92, 3.54, 5.73], "O29": [6.58, 2.07, 5.21], "O32": [4.28, 4.07, 6.61], "O38": [0.96, 3.5, 1.17], "O52": [9.93, 2.77, 8.02], "O59": [11.1, 0.17, 1.55], "O66": [1.67, 5.04, 6.98], "O74": [10.7, 3.91, 10.19], "O77": [10.91, 2.28, 3.1], "O81": [11.11, 0.23, 7.33], "O82": [8.82, 1.64, 4.35], "O84": [9.98, 4.34, 1.68], "O87": [11.45, 4.83, 3.68], "O88": [7.9, 4.25, 6.86], "Si93": [11.26, 3.75, 2.49], "Si94": [9.46, 4.13, 7.19]}}]}